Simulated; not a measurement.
{"formula": "AlMoO4", "space_group": "Cmmm", "property": "phonon spectrum", "method": {"name": "harmonic phonons by finite displacements in r²SCAN+U", "program": "The DFT code for the forces and phonopy 4.13 for the dynamical matrices, with our own scripts for the force constants, their interpolation and the sums", "known_error": "In our tests of r²SCAN on magnetic insulators, mostly with a U, the highest optical frequency at Γ, without any longitudinal shift, was typically 1% from the measured one and at worst 35% (17 crystals), and the entropy, which lacks the spins' part, up to 22% too low (4). Those tests had phonopy's usual interpolation, and not this one, which hasn't been tested against measurement. It's least sure for the softest sound waves, which it can make too stiff or too soft, and so for the displacements, above all in layers, chains or molecules."}, "notes": ["The force constants are from frozen waves at 8 distinct wavevectors, on a superlattice that is at least 10 Å across.", "The LO–TO splitting is from Born charges and ε∞ found by perturbation theory with PBEsol+U, on the crystal as relaxed in PBEsol+U, with a U of 4.38 eV on Mo, so the longitudinal modes and the highest frequency are less sure than the rest.", "The sums over the modes are given whether or not the crystal survives to each temperature, and leave out anharmonicity, thermal expansion and the spins' part.", "An instability between the calculated wavevectors could be missed, as could a weak one to a uniform strain.", "The Debye temperature is that of a Debye spectrum with the same mean frequency, and can lie far from the usual one, which rests on the sound waves.", "Wavevectors q are in the reciprocal axes of the conventional cell.", "The remaining notes are on the crystal's structure and ground state.", "The gap in r²SCAN+U may be too narrow, but a U on Mo or W can also open a gap in a crystal that is really a metal.", "r²SCAN+U can choose the wrong magnetic order, or give one to a crystal that really has none.", "A U can give moments to a compound with one d electron that really has none, as it does the metal SrVO₃, and VO₂, whose ions really pair."], "caution": "The crystal's structure or ground state is in some doubt; see the notes after the results.", "values": {"has_imaginary_modes": false, "highest_frequency_cm-1": 876, "optical_frequencies_at_gamma_cm-1": [140, 166, 205, 357, 384, 396, 437, 462, 472, 539, 551, 572, 604, 697, 851], "frequencies_at_zone_boundary_cm-1": {"q = (1, 0, 0)": [74, 95, 132, 216, 290, 324, 344, 355, 395, 421, 455, 507, 508, 556, 587, 716, 753, 850], "q = (1/2, 1/2, 0)": [84, 177, 224, 232, 233, 296, 307, 357, 410, 431, 459, 517, 526, 557, 606, 642, 842, 869], "q = (1/2, 1/2, 1/2)": [139, 142, 181, 262, 304, 309, 334, 353, 429, 454, 477, 484, 486, 530, 649, 678, 722, 766], "q = (0, 0, 1/2)": [142, 227, 247, 296, 338, 351, 360, 364, 378, 436, 453, 477, 480, 500, 667, 682, 683, 779], "q = (1, 0, 1/2)": [146, 210, 217, 227, 237, 302, 336, 347, 398, 407, 451, 502, 534, 548, 554, 659, 682, 815]}, "dispersion_cm-1": {"(ζ, 0, 0)": {"ζ = 0": [0, 0, 0, 140, 166, 357, 383, 383, 396, 462, 472, 493, 539, 551, 604, 697, 848, 851], "ζ = 1/4*": [53, 64, 136, 166, 186, 339, 357, 381, 429, 442, 474, 494, 541, 543, 600, 696, 836, 867], "ζ = 1/2*": [83, 96, 215, 219, 232, 306, 338, 355, 413, 452, 478, 514, 526, 546, 584, 698, 807, 876], "ζ = 3/4*": [79, 123, 175, 221, 285, 296, 348, 353, 377, 448, 491, 511, 514, 552, 566, 709, 769, 862], "ζ = 1": [74, 95, 132, 216, 290, 324, 344, 355, 395, 421, 455, 507, 508, 556, 587, 716, 753, 850]}, "(0, ζ, 0)": {"ζ = 0": [0, 0, 0, 140, 166, 205, 382, 383, 396, 437, 472, 539, 544, 551, 572, 604, 838, 851], "ζ = 1/4*": [50, 65, 119, 137, 183, 226, 357, 392, 395, 428, 480, 534, 534, 554, 570, 618, 831, 857], "ζ = 1/2*": [78, 82, 167, 213, 224, 273, 299, 394, 404, 407, 486, 515, 524, 557, 570, 652, 807, 863], "ζ = 3/4*": [72, 94, 182, 204, 268, 308, 320, 373, 394, 418, 471, 506, 513, 556, 580, 694, 772, 857], "ζ = 1": [74, 95, 132, 216, 290, 324, 344, 355, 395, 421, 455, 507, 508, 556, 587, 716, 753, 850]}, "(0, 0, ζ)": {"ζ = 0": [0, 0, 0, 166, 205, 209, 357, 396, 437, 462, 472, 512, 539, 572, 604, 697, 740, 851], "ζ = 1/8*": [77, 77, 116, 185, 226, 245, 350, 409, 423, 456, 464, 509, 533, 566, 610, 690, 729, 846], "ζ = 1/4*": [139, 141, 202, 232, 275, 318, 337, 384, 435, 438, 441, 498, 513, 547, 629, 678, 708, 827], "ζ = 3/8*": [154, 193, 241, 290, 323, 335, 341, 391, 403, 403, 466, 478, 490, 518, 660, 670, 690, 798], "ζ = 1/2": [142, 227, 247, 296, 338, 351, 360, 364, 378, 436, 453, 477, 480, 500, 667, 682, 683, 779]}}, "density_of_states": {"bin_width_cm-1": 50, "percent_of_modes": [0, 2, 6, 8, 6, 7, 10, 9, 8, 10, 11, 3, 3, 6, 2, 3, 4, 2]}, "mean_frequency_cm-1": 428, "mean_frequency_by_element_cm-1": {"Al": 384, "Mo": 243, "O": 486}, "debye_temperature_of_the_mean_frequency_K": 822, "widest_gap_cm-1": 0, "zero_point_energy_meV_per_atom": 79.7, "vibrational_free_energy_meV_per_atom": {"50 K": 80, "100 K": 79, "200 K": 74, "298 K": 62, "600 K": -7, "1000 K": -152}, "vibrational_entropy_J_per_K_mol_atoms": {"50 K": 0.4, "100 K": 2.3, "200 K": 8.3, "298 K": 14.4, "600 K": 28.6, "1000 K": 40.6}, "isochoric_heat_capacity_J_per_K_mol_atoms": {"50 K": 1.2, "100 K": 5.0, "200 K": 12.8, "298 K": 17.5, "600 K": 22.5, "1000 K": 24.0}, "isochoric_specific_heat_at_298_K_J_per_g_K": 0.56, "mean_on_site_force_constant_N_per_m": {"Al": 262, "Mo": 482, "O": 255}, "rms_displacement_along_one_axis_at_298_K_Å": {"Al": 0.061, "Mo": 0.055, "O": 0.066}, "rms_displacement_along_one_axis_at_0_K_Å": {"Al": 0.044, "Mo": 0.031, "O": 0.051}, "rms_displacement_by_axis_at_298_K_Å": {"Al": {"a": 0.063, "b": 0.06, "c": 0.059}, "Mo": {"a": 0.048, "b": 0.055, "c": 0.062}, "O": {"a": 0.067, "b": 0.068, "c": 0.064}}}, "structure": {"cell": {"a": 6.29, "b": 6.439, "c": 2.964}, "sites": [["Al", "2a", 0, 0, 0], ["Mo", "2c", 0.5, 0, 0.5], ["O", "4h", 0.1978, 0, 0.5], ["O", "4i", 0, 0.2914, 0]], "relaxed_in": "r²SCAN+U (U = 2.7 eV on Mo)", "starting_structure": "a calculated one from the Alexandria database"}, "ground_state": {"method": "r²SCAN+U", "program": "dft", "energy_above_hull_meV_per_atom": 23, "magnetic_order": "antiferromagnetic"}, "notes_on_the_results": {"notes": ["For the interpolation, each force constant, apart from the dipoles' part, which is summed by Ewald's method, is shared among its pair's periodic images, with weights that fall as the seventh power of their distance, and the shares are then adjusted to meet Born and Huang's conditions of rotational invariance and zero stress. That leaves the modes at the superlattice's own wavevectors as they were calculated.", "The optical frequencies at Γ are without the shift of the longitudinal modes, which takes none above the highest.", "The zone's boundary is listed only where a wave doubles the cell. The softest mode there has 90% of its kinetic energy on Mo, and moves the atoms mostly along c. Mo moves furthest.", "The spectrum has no gap wider than 6 cm⁻¹.", "The forces are those of its calculated antiferromagnetic order at 0 K.", "The dispersion's lines are in the reciprocal axes of the conventional cell, and run from Γ up to the wave that doubles the primitive cell. A point with * is interpolated, which is least sure for the lowest branches, and can make a real mode imaginary, or an imaginary one real. At ζ = 0 the longitudinal modes have their shift for that direction.", "The remaining notes are on the crystal's structure and ground state.", "A U works against bonds between atoms of Mo or W, and favours moments in their place. In this crystal, atoms of Mo or W have moments, and their polyhedra share edges or faces. Not all such neighbours really bond. But if these do, their moments, their couplings and the gap may be false, and a form with shorter bonds may be more stable. An oxide may also seem much more stable than it is: of 36 with such moments, the U lowered the energy above the hull in 28, and by over 100 meV per atom in 11."]}, "run_times": {"this_property": ["r²SCAN+U single point (12 atoms, 216 k-points, spin-polarised): 18 s on 4 vCPUs (AMD EPYC).", "r²SCAN+U single point, 43 runs (spin-polarised): from 10 s (12 atoms, 216 k-points) to 69 s (24 atoms, 108 k-points) on 16 vCPUs, summing to 18 min.", "PBEsol+U single point, 5 runs (12 atoms, spin-polarised): from 5 s (48 k-points, light settings) to 12 s (320 k-points) on 4 vCPUs (AMD EPYC), summing to 37 s.", "PBEsol+U search for the lowest filling of the orbitals, 2 runs (12 atoms, 32 k-points, spin-polarised, light settings): 3 to 10 s each on 4 vCPUs (AMD EPYC).", "PBEsol+U relaxation (12 atoms, 72 k-points, spin-polarised, 4 steps): 10 s on 4 vCPUs (AMD EPYC).", "PBEsol+U single point with band energies (12 atoms, 320 k-points, bands at 111 k-points, spin-polarised): 7 s on 16 vCPUs (AMD EPYC).", "PBEsol+U single point with band energies, 2 runs (12 atoms, 320 k-points, spin-polarised): 15 s (bands at 27 k-points) and 15 s (bands at 30 k-points) on 4 vCPUs (AMD EPYC).", "PBEsol+U DFPT permittivity and Born charges with their ground state (12 atoms, 144 k-points, 576-point k-mesh for the field's response in a reduced basis, 960-point k-mesh for the sum of the electric susceptibility, spin-polarised): 2.6 min on 16 vCPUs (AMD EPYC).", "phonopy, phonon spectrum and thermal properties from given force constants (6 atoms): 2 s on 4 vCPUs (Intel Xeon).", "phonopy, phonon spectrum and thermal properties from given force constants (6 atoms): 10 s on 1 vCPU (Intel Xeon).", "phonopy, phonon density of states from given force constants (6 atoms): 4 s on 1 vCPU (Intel Xeon).", "phonopy, phonon dispersion from given force constants (6 atoms): 1 s on 1 vCPU (Intel Xeon).", "Together these used 5.8 vCPU-hours."]}}